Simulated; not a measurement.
{"formula": "Ba5Sb4", "space_group": "Cmce", "property": "point defect", "of": {"defect": "Te on Sb's site", "site": ["Sb", "8d", 0.1987, 0, 0]}, "method": {"name": "HSE06 supercell at one k-point, with the atoms held where r²SCAN+rVV10 left them after a search in PBEsol, and corrected for its size", "program": "VASP 6.6.1, with our DFT code for the band gap and the permittivities, and pydefect 0.10.1 for the correction"}, "notes": ["Charges from +1 to −1 were calculated, in a supercell of 54 atoms whose images lie 12.8 Å apart. There, at one mean-value k-point, away from Γ, VASP relaxed twelve defect structures with PBEsol, and then, with r²SCAN+rVV10, the best at each charge that the defect held. A relaxation stops, often at its first step in the second functional, once it is predicted to gain under 4 meV more in the first or 8 meV in the second, and that gain is counted. One that runs out of steps may have up to 50 meV left. The size correction (after Kumagai and Oba) uses a static permittivity of 18 to 20 by axis. Of two sites it is on the one that is lowest at a charge of +1, by 0.73 eV in PBEsol. Its other charges were started only there, and on another site its levels may differ.", "Only the nearest neighbours are listed, so longer bonds may be left out."], "caution": "Some of these results are doubtful; see the notes after them.", "structure": {"cell": {"a": 17.788, "b": 9.055, "c": 9.102}, "sites": [["Ba", "4a", 0, 0, 0], ["Ba", "16g", 0.1462, 0.1697, 0.3342], ["Sb", "8d", 0.1987, 0, 0], ["Sb", "8f", 0, 0.1129, 0.6127]], "relaxed_in": "r²SCAN+rVV10", "starting_structure": "a measured one from the Crystallography Open Database"}, "values": {"host_band_gap_eV": 0.73, "stable_charges": [1, 0, -1], "transition_levels": [{"charges": "+1/0", "above_valence_band_eV": 0.43, "below_conduction_band_eV": 0.3}, {"charges": "0/-1", "above_valence_band_eV": 0.43, "below_conduction_band_eV": 0.3}]}, "ground_state": {"method": "r²SCAN+rVV10", "program": "our DFT code", "energy_above_hull_meV_per_atom": 0, "magnetic_order": "none"}, "notes_on_the_results": {"notes": ["VASP then ran HSE06 on four of the defect's structures and on the perfect cell, with the atoms held. Those are the states that were stable in r²SCAN or might become so, and the hybrid hasn't tested any other charge. The valence-band top is the perfect cell's highest level, moved by r²SCAN's step from its k-point to the true top, and the gap of 0.7 eV is HSE06's by our DFT code. These values leave out spin–orbit coupling, which narrows the ground state's gap by 0.02 eV.", "As the Fermi level rises through the gap, the defect's charge goes from +1 to 0, then −1. (+1/0) lies 0.43 eV above the valence-band top and 0.30 eV below the conduction-band bottom. (0/−1) lies 0.43 eV above the valence-band top and 0.30 eV below the conduction-band bottom.", "Counting from the valence-band top, the study from r²SCAN+rVV10's energies, in the same gap, has (+1/0) at 0.34 eV; (0/−1) at 0.43 eV.", "At a charge of +1, it has 7 Ba at 3.51 to 3.61 Å, where Sb had 7 Ba at 3.48 to 3.54 Å. At a charge of 0, with one unpaired electron and 60% of the atoms' spin on two Sb, it has 7 Ba at 3.51 to 3.62 Å, where Sb had 7 Ba at 3.48 to 3.54 Å. At a charge of −1, it has 7 Ba at 3.51 to 3.64 Å, where Sb had 7 Ba at 3.48 to 3.54 Å.", "Not every starting structure settled in the search for a distortion that traps an electron at a charge of +1, so a lower state at a charge of 0 may have been missed.", "The charge 0 is stable by only 0.01 eV, which is within this method's error, so it may not be stable at all. In the study in r²SCAN, the last electron at a charge of −1 is bound hardly more deeply, if at all, than one that traps itself in the perfect crystal, which gains at least 0.19 eV with its self-interaction avoided. So it may belong or pass to the host, and that charge may not be stable.", "The remaining notes are on the crystal's structure and ground state.", "In r²SCAN+rVV10, a gap as narrow as this crystal's is often half the real one, or less."], "on_the_method": {"known_error": "Twenty donors' levels were 0.13 eV from measured ones on average, but the eight deeper than 0.1 eV were 0.3 off and the worst 1.2."}}, "run_times": {"this_property": ["Our DFT code, r²SCAN single point, 2 runs (18 atoms): 23 s (3×3×3 k-mesh) and 34 s (72 k-points) on 4 vCPUs (Intel Xeon).", "Our DFT code, r²SCAN single point with band energies, 2 runs (18 atoms, 36 k-points): 17 s (bands at 52 k-points) and 17 s (bands at 46 k-points) on 16 vCPUs (AMD EPYC).", "Our DFT code, r²SCAN single point with band energies, 2 runs (18 atoms, 36 k-points): 26 s (bands at 7 k-points) and 2.1 min (bands at 33 k-points) on 4 vCPUs (Intel Xeon).", "Our DFT code, HSE06 single point with band energies (18 atoms, 3×3×3 k-mesh, bands at 5 k-points): 6.2 min on 32 vCPUs (AMD EPYC).", "Our DFT code, r²SCAN single point with band energies (18 atoms, 36 k-points, bands at 4 k-points): 33 s on 4 vCPUs (AMD EPYC).", "Our DFT code, r²SCAN DFPT Γ-point phonons, permittivity and Born charges with their ground state (18 atoms, 36 k-points, further k-points of its own for the field's response): 2.6 min on 16 vCPUs (AMD EPYC).", "pydefect, finite-size charge corrections, 21 runs: 2 to 3 s each on 4 vCPUs (AMD EPYC), summing to 49 s.", "Its runs, timed or not, include those on the perfect crystal, and the semilocal search for the defect's structures."]}}